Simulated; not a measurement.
{"formula": "LaNi4Ga8", "space_group": "I4/mmm", "property": "relaxed structure and formation energy", "method": {"name": "r²SCAN", "program": "dft", "known_error": "On alloys and other crystals with few anions or none in our tests, it missed measured formation enthalpies by 0.05 eV per atom and volumes by 1.5% on average. Its competing phases and elements may have used any of our builds. Put on one zero, their energies agreed within 0.13 meV per atom in nine of ten, but about one magnetic run in fifty ended in another state."}, "notes": ["A learned potential took the relaxation's first steps, and DFT finished it. No distortion of lower symmetry was looked for, except any that an order of spins or orbitals brings, so the crystal may be unstable against one.", "The hull is built from a list of measured and predicted phases of these elements, in the same method. Most of those were relaxed by a learned potential and then loosely by DFT, which in a few left the potential's cell as it was.", "In our tests the cohesive energies of 22 transition metals missed by 0.4 eV per atom on average, and a compound carries its elements' errors in proportion.", "The states at the Fermi level are averaged over about 0.1 eV.", "A label such as Ga1 counts that element's sites, in the structure's order.", "The formation energy is relative to double hcp La, ferromagnetic fcc Ni and α-Ga.", "Our list of phases has no other structure of this formula, so none was compared."], "values": {"formation_energy_eV_per_atom": -0.42, "energy_above_hull_meV_per_atom": 97, "cohesive_energy_eV_per_atom": 3.9, "band_gap_eV": 0.0, "states_at_fermi_level_per_eV_per_atom": 0.36, "unenhanced_sommerfeld_coefficient_mJ_per_K2_per_mol_of_atoms": 0.84, "density_g_per_cm3": 8.09, "volume_Å3_per_atom": 14.71, "magnetic_order": "none", "dimensions_of_bonding": 3, "is_polar": false, "nearest_neighbours_Å": {"Ni–Ga": 2.52, "La–Ga": 2.99}, "neighbours": {"La": "12 Ga (4 at 2.99 and 8 at 3.23 Å) and 8 Ni at 3.31 Å", "Ni": "8 Ga (4 at 2.52 and 4 at 2.65 Å), 2 Ni at 2.56 Å and 2 La at 3.31 Å [icosahedron]", "Ga1": "4 Ni at 2.65 Å, 9 Ga (5 at 2.65 to 2.76 and 4 at 3.17 Å) and 1 La at 2.99 Å", "Ga2": "4 Ni at 2.52 Å, 6 Ga (2 at 2.70, 2 at 2.76 and 2 at 2.78 Å) and 2 La at 3.23 Å [distorted icosahedron]"}, "lowest_mixture_of_other_formulas": [{"formula": "Ni2Ga3", "space_group": "P-3m1", "share_of_atoms": 0.769, "formation_energy_eV_per_atom": -0.426, "structure_is_from": "the Materials Project"}, {"formula": "LaGa2", "space_group": "P6/mmm", "share_of_atoms": 0.231, "formation_energy_eV_per_atom": -0.819, "structure_is_from": "the Materials Project"}], "energy_above_that_mixture_meV_per_atom": 97}, "structure": {"cell": {"a": 8.641, "c": 5.121}, "sites": [["La", "2a", 0, 0, 0], ["Ni", "8f", 0.25, 0.25, 0.25], ["Ga", "8i", 0.3466, 0, 0], ["Ga", "8j", 0.2727, 0.5, 0]], "relaxed_in": "r²SCAN", "before_relaxation": {"source": "a calculated one from the Alexandria database", "space_group": "I4/mmm", "cell": {"a": 8.741, "c": 5.18}, "sites": [["La", "2a", 0, 0, 0], ["Ni", "8f", 0.25, 0.25, 0.25], ["Ga", "8i", 0.346, 0, 0], ["Ga", "8j", 0.2745, 0.5, 0]]}}, "notes_on_the_results": {"notes": ["No lower state came from starting with parallel or opposed spins. The first, coarse run had moments, which died in the relaxation."]}, "run_times": {"relaxation_and_ground_state": ["The learned potential PET-OMat, first guess at the structure, which DFT may not use (13 atoms): 7 s on 4 vCPUs (AMD EPYC).", "r²SCAN single point, 8 runs (13 atoms): from 13 s (160 k-points, light settings) to 53 s (160 k-points, spin-polarised, light settings) on 4 vCPUs (Intel Xeon), summing to 3.8 min.", "r²SCAN single point, 4 runs (spin-polarised, light settings): from 14 s (13 atoms, 160 k-points) to 33 s (26 atoms, 96 k-points) on 16 vCPUs (Intel Xeon), summing to 96 s.", "r²SCAN relaxation, 3 runs (13 atoms): from 7 s (500 k-points, 4 steps) to 15 s (180 k-points, spin-polarised, 5 steps) on 16 vCPUs, summing to 30 s.", "r²SCAN single point with band energies (13 atoms, 256 k-points, bands at 140 k-points): 10 s on 16 vCPUs (Intel Xeon).", "Together these used 52 vCPU-minutes."]}}